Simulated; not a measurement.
{"formula": "Mg4Pd2Zn3", "space_group": "P-3m1", "property": "Bader charges", "method": {"name": "r²SCAN, with Bader's analysis of the density", "program": "our DFT code", "known_error": "In our tests on over 100 crystals, our DFT code's and VASP's mean charges of an element differed by 0.01 e in the median, and by about 0.3 e at most, in perchlorates, where our DFT code's match a calculation with all the electrons."}, "notes": ["Sites are numbered by element in the order of the structure's list, and are given only where an element's atoms differ by 0.05 e or more.", "A Bader charge is not an oxidation state: in a salt it's usually smaller, and in an alloy it also counts how the atoms share the space.", "Our own script averages the atoms' charges, and gives any maximum of the density on a bond between two like atoms of a non-metal or metalloid to those atoms.", "Electrons between the atoms, as in an electride, count as an atom's unless the density has a maximum there."], "structure": {"cell": {"a": 4.464, "c": 8.434}, "sites": [["Mg", "2c", 0, 0, 0.3238], ["Mg", "2d", "1/3", "2/3", 0.1119], ["Pd", "2d", "1/3", "2/3", 0.778], ["Zn", "1a", 0, 0, 0], ["Zn", "2d", "1/3", "2/3", 0.4666]], "relaxed_in": "r²SCAN", "starting_structure": "a calculated one from the Alexandria database"}, "values": {"mean_charges_e": {"Mg": 1.56, "Pd": -1.95, "Zn": -0.78}, "charges_of_unlike_sites_e": {"Zn1": -1.09, "Zn2": -0.62}, "mean_basin_volumes_Å3": {"Mg": 5.9, "Pd": 29.0, "Zn": 21.3}}, "ground_state": {"method": "r²SCAN", "program": "our DFT code", "energy_above_hull_meV_per_atom": 79, "magnetic_order": "none"}, "run_times": {"this_property": ["Our DFT code, r²SCAN single point with Bader charges (9 atoms, 726 k-points): 12 s on 4 vCPUs (AMD EPYC)."]}}